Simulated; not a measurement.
{"formula": "CsRb2AlSb2", "space_group": "Ibam", "property": "band gap", "method": {"name": "HSE06, without phonons or spin–orbit coupling, but for the values that name the coupling", "program": "dft", "known_error": "In our tests on 150 semiconductors to which it gave 1 to 4 eV, HSE06 missed the measured gap by 0.3 eV on average, and was up to about 1 eV too narrow in ionic ones."}, "notes": ["The change that spin–orbit coupling makes to the gap is from HSE06 made self-consistent with it."], "values": {"band_gap_eV": 1.14, "gap_type": "direct", "valence_top_at": "Γ", "conduction_bottom_at": "Γ", "least_direct_gap_eV": 1.14, "band_gap_with_spin_orbit_eV": 1.13, "least_direct_gap_with_spin_orbit_eV": 1.13}, "structure": {"cell": {"a": 9.149, "b": 15.042, "c": 7.304}, "sites": [["Cs", "4a", 0, 0, 0.25], ["Rb", "8j", 0.1947, 0.3245, 0], ["Al", "4b", 0.5, 0, 0.25], ["Sb", "8j", 0.1691, 0.5914, 0]], "relaxed_in": "r²SCAN+rVV10", "starting_structure": "a calculated one from the Open Quantum Materials Database"}, "ground_state": {"method": "r²SCAN+rVV10", "program": "dft", "energy_above_hull_meV_per_atom": 23, "band_gap_eV": 0.82, "band_gap_with_spin_orbit_eV": 0.82, "magnetic_order": "none"}, "run_times": {"this_property": ["HSE06 single point with band energies (12 atoms, 32 k-points, bands at 5 k-points): 28 s on 32 vCPUs (Intel Xeon).", "HSE06 single point (12 atoms, 12 k-points): 14 s on 16 vCPUs (Intel Xeon).", "HSE06+SOC single point (12 atoms, 12 k-points): 86 s on 16 vCPUs (Intel Xeon).", "Together these used 42 vCPU-minutes."]}}